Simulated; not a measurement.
{"formula": "NbPd6Pt2", "space_group": "C2/m", "property": "optical response and colour of a metal", "method": {"name": "r²SCAN", "program": "dft", "known_error": "In our tests on 21 metals, its reflectance near 633 nm missed the measured one by 4 percentage points in the median, but by 19 to 28 in copper, TiN and AuAl₂, and in an earlier test by 38 in VN."}, "notes": ["The spectrum is that of independent particles, without local fields or spin–orbit coupling. The free electrons' damping isn't calculated, but taken as 0.1 eV. The transitions between bands are smeared by 0.1 eV, and their lifetimes, which would smooth peaks and dips, are left out.", "A reflectance is a flat surface's at normal incidence, and the colour is that of its mirror reflection in daylight. They and ε are means over polarisations. The film is free-standing and has that mean ε, and the sunlight is AM1.5G. The sphere is far smaller than the wavelength, and a value for a range is a mean over photon energy.", "The lowest plasmon is taken as the first energy at which ε₁ rises through zero with an ε₂ under 2, or under 5 if that zero is sharp. The strongest peak of energy loss can lie far higher. Over 8 eV ε₁ often grazes zero, so the plasmon can be many eV wide, and another zero could have counted. Its energy hasn't been tested against measurement."], "values": {"unscreened_plasma_energy_of_free_electrons_eV": 4.21, "least_unscreened_plasma_energy_over_polarisations_eV": 3.71, "polarisation_of_plasmon_and_onset": "in the direction in which the crystal conducts best", "lowest_plasmon_eV": 22.16, "interband_onset_eV": null, "reflectance_percent": {"450 nm": 65, "550 nm": 65, "633 nm": 65, "650 nm": 65}, "permittivity_at_633_nm": {"ε1": -7.1, "ε2": 31}, "interband_ε2": {"0.5 eV": 95, "0.75 eV": 71, "1 eV": 56, "1.25 eV": 55, "1.5 eV": 40, "2 eV": 31, "3 eV": 18, "5 eV": 5.7}, "plasmonic_quality_−ε1/ε2_at_633_nm": 0.23, "colour_CIELAB": {"L*": 84, "a*": 0, "b*": 0, "C*": 0}, "sunlight_absorbed_by_an_opaque_piece_percent": 32, "daylight_through_a_10_nm_film_percent": 13, "width_of_hyperbolic_range_eV": 0.0, "absorption_of_a_small_sphere_in_water_um2_per_um3": {"400 to 700 nm": 10, "700 to 1350 nm": 3.1}, "mean_interband_ε2_from_800_to_2500_nm": 61}, "structure": {"cell": {"a": 11.765, "b": 3.908, "c": 6.244, "beta": 108.09}, "sites": [["Nb", "2a", 0, 0, 0], ["Pd", "4i", 0.1113, 0, 0.6713], ["Pd", "4i", 0.2215, 0, 0.3308], ["Pd", "4i", 0.3361, 0, 0.9978], ["Pt", "4i", 0.4467, 0, 0.6735]], "relaxed_in": "r²SCAN", "starting_structure": "a calculated one from the Alexandria database"}, "ground_state": {"method": "r²SCAN", "program": "dft", "energy_above_hull_meV_per_atom": 0, "magnetic_order": "none"}, "notes_on_the_results": {"notes": ["The free electrons' plasma energy is 4.21 eV (4.6 at 7° from a, 4.3 along b and 3.7 nearly perpendicular to the ab plane). The plasmon is given for light polarised in the direction in which the crystal conducts best. That polarisation's ε₁ first rises through zero at 8.44 eV, but with an ε₂ of 2.0 that is too damped to count as a plasmon. With such a loss a zero counts only if its width is under a fifth of its energy, and this one's width is 3.82 eV. The lowest zero that is sharp, or has little loss, is the plasmon at 22.16 eV.", "For light polarised in the direction in which the crystal conducts best, the ε₂ of the transitions between bands is already over 1 at 0.3 eV, the lowest energy that is looked at, so no onset is given. A clear window, in which it stays under 1 just above the plasmon, is looked for only where the plasmon lies under 5 eV.", "At 633 nm, depending on the polarisation, the reflectance runs from 63 to 66%, a contrast of 3 points.", "The absorption of a small sphere of it in water has no strong, clear peak between 0.5 and 5 eV, but rises to 92 μm² per μm³ by 5 eV. The sphere's plasmon needs ε₁ near −3.5 and a small ε₂."]}, "run_times": {"this_property": ["r²SCAN single point with independent-particle optics (9 atoms, 525 k-points, 167 bands, k·p interpolation between the k-points): 81 s on 16 vCPUs (AMD EPYC)."]}}